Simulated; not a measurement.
{"formula": "Rb3BiPu2Se6", "space_group": "C2/m", "property": "relaxed structure and formation energy", "method": {"name": "r²SCAN+rVV10", "program": "dft", "known_error": "On compounds of Pa to Cm in our tests, with or without rVV10, it missed over 50 measured formation enthalpies by 0.07 to 0.08 eV per atom and 147 volumes by 2.2% on average. Its competing phases and elements may have used any of our builds. Put on one zero, their energies agreed within 0.13 meV per atom in nine of ten, but about one magnetic run in fifty ended in another state."}, "notes": ["A learned potential took the relaxation's first steps, and DFT finished it. No distortion of lower symmetry was looked for, except any that an order of spins or orbitals brings, so the crystal may be unstable against one.", "The hull is built from a list of measured and predicted phases of these elements, in the same method. Most of those were relaxed by a learned potential and then loosely by DFT, which in a few left the potential's cell as it was.", "In our tests the cohesive energies of Th to Cm missed by up to 1 eV per atom.", "Without spin–orbit coupling, which lowers free atoms of Tl, Pb, Bi and Po, the cohesive energy is too high.", "The density takes Pu's mass number as 244.", "A label such as Rb1 counts that element's sites, in the structure's order.", "The formation energy is relative to bcc Rb, rhombohedral Bi, distorted δ-Pu (not its usual form, antiferromagnetic in r²SCAN+rVV10, unlike the real metal) and trigonal Se.", "Our list of phases has no other structure of this formula, so none was compared.", "A partly filled 5f shell has several states in r²SCAN, and a calculation can end in one that is up to 0.1 eV per atom above the lowest, with another gap and another ranking of the magnetic orders.", "The moments on plutonium are the spins alone, without the orbital moment, which opposes the spin and is usually as large or larger. The real moments on plutonium, and their order, may be quite different, or they may vanish. With five 5f electrons plutonium's real moment is about 1 μB at most, and with six it is zero, so a larger spin here doesn't mean a larger real moment.", "Plutonium has no stable isotope, so this crystal is radioactive.", "r²SCAN+rVV10 can choose the wrong magnetic order, or give one to a crystal that really has none."], "caution": "Some of these results are doubtful; see the notes after them.", "structure": {"cell": {"a": 7.481, "b": 12.956, "c": 8.243, "beta": 107.53}, "sites": [["Rb", "2a", 0, 0, 0], ["Rb", "4g", 0, 0.3349, 0], ["Bi", "2d", 0, 0.5, 0.5], ["Pu", "4h", 0, 0.1668, 0.5], ["Se", "4i", 0.2312, 0, 0.701], ["Se", "8j", 0.2351, 0.3325, 0.7015]], "relaxed_in": "r²SCAN+rVV10", "before_relaxation": {"source": "a calculated one from the Alexandria database", "space_group": "C2/m", "cell": {"a": 7.509, "b": 13.002, "c": 8.356, "beta": 107.41}, "sites": [["Rb", "2a", 0, 0, 0], ["Rb", "4g", 0, 0.3358, 0], ["Bi", "2d", 0, 0.5, 0.5], ["Pu", "4h", 0, 0.1669, 0.5], ["Se", "4i", 0.2253, 0, 0.6971], ["Se", "8j", 0.2361, 0.3299, 0.6979]]}}, "values": {"formation_energy_eV_per_atom": -1.523, "energy_above_hull_meV_per_atom": 0, "cohesive_energy_eV_per_atom": 3.91, "band_gap_eV": 0.89, "gap_is_direct": true, "least_direct_gap_eV": 0.89, "density_g_per_cm3": 6.22, "volume_Å3_per_atom": 31.75, "magnetic_order": "antiferromagnetic", "kind_of_order_is_decided_in_this_method": true, "net_moment_μB_per_formula_unit": 0.0, "dimensions_of_bonding": 3, "is_polar": false, "nearest_neighbours_Å": {"Pu–Se": 2.94, "Bi–Se": 2.97, "Rb–Se": 3.41}, "neighbours": {"Rb1": "6 Se (2 at 3.41 and 4 at 3.43 Å) [RbSe₆ octahedron, angles 78 to 102°]", "Rb2": "6 Se (2 at 3.42 and 4 at 3.43 Å) [RbSe₆ octahedron, angles 78 to 103°]", "Bi": "6 Se at 2.97 Å [BiSe₆ octahedron, angles 86 to 94°]", "Pu": "6 Se (2 at 2.94 and 4 at 2.95 Å) [PuSe₆ octahedron, angles 86 to 94°]", "Se1": "2 Pu at 2.95 Å, 1 Bi at 2.97 Å and 3 Rb (1 at 3.41 and 2 at 3.42 Å)", "Se2": "2 Pu at 2.94 and 2.95 Å, 1 Bi at 2.97 Å and 3 Rb at 3.43 Å"}, "lowest_mixture_of_other_formulas": [{"formula": "RbPuSe2", "space_group": "R-3m", "share_of_atoms": 0.667, "formation_energy_eV_per_atom": -1.82, "structure_is_by_analogy": true}, {"formula": "RbBiSe2", "space_group": "R-3m", "share_of_atoms": 0.333, "formation_energy_eV_per_atom": -0.917, "structure_is_by_analogy": true}], "energy_above_that_mixture_meV_per_atom": -4}, "notes_on_the_results": {"notes": ["Through its 6 Se, Bi shares edges with 6 Pu. Through its 6 Se, Pu shares edges with 3 Bi and 3 Pu. That count leaves out Rb.", "In its magnetic order, a distortion shifts atoms by up to 0.02 Å, which is averaged out in the structure that is given.", "Its gap is called direct or indirect in the zone of the magnetic cell, which is 4 times as large as the crystal's primitive cell and folds its bands. r²SCAN puts the filled 5f levels of plutonium too high and the empty ones too low, so the real gap may be much wider than r²SCAN's. The calculation leaves out spin–orbit coupling, which may narrow or close its gap. In our tests on 266 insulators with bismuth, it took 0.45 eV off the gap in the median, and up to 1.7.", "A further run with spin–orbit coupling didn't finish."]}, "run_times": {"relaxation_and_ground_state": ["The learned potential PET-OMat, first guess at the structure, which DFT may not use (12 atoms): 10 s on 4 vCPUs (AMD EPYC).", "r²SCAN+rVV10 single point, 4 runs (12 atoms, spin-polarised): from 3.0 min (32 k-points, light settings) to 4.2 min (3×3×3 k-mesh) on 4 vCPUs (Intel Xeon), summing to 15 min.", "r²SCAN+rVV10 single point, 17 runs (spin-polarised): from 53 s (12 atoms, 42 k-points, light settings) to 33 min (48 atoms, 36 k-points) on 16 vCPUs (Intel Xeon), summing to 1.7 h.", "r²SCAN+rVV10 single point (24 atoms, 72 k-points, spin-polarised): 14 min on 32 vCPUs (Intel Xeon).", "r²SCAN+rVV10 relaxation, 2 runs (spin-polarised): 4.5 min (12 atoms, 63 k-points, 6 steps) and 45 min (48 atoms, 16 k-points, 5 steps) on 16 vCPUs (Intel Xeon).", "r²SCAN+rVV10 relaxation (24 atoms, 32 k-points, spin-polarised, 4 steps): 17 min on 32 vCPUs (Intel Xeon).", "r²SCAN+rVV10 relaxation, with its SCF unconverged (24 atoms, 32 k-points, spin-polarised): 6.5 min on 16 vCPUs (Intel Xeon).", "r²SCAN+rVV10 single point, with its SCF unconverged (24 atoms, 72 k-points, spin-polarised): 7.7 min on 16 vCPUs (Intel Xeon).", "r²SCAN+rVV10 single point with band energies, 3 runs (48 atoms, spin-polarised): from 23 min (12 k-points, bands at 10 k-points) to 58 min (36 k-points, bands at 42 k-points) on 16 vCPUs (Intel Xeon), summing to 2.0 h.", "r²SCAN+rVV10+SOC single point with band energies, unfinished (48 atoms, 12 k-points, bands at 10 k-points): 5.0 h on 16 vCPUs (Intel Xeon).", "Together these used 175 vCPU-hours."]}}